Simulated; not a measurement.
{"material": "amorphous Si₂N₂O", "defect": "interstitial F", "method": "These results are calculated by density functional theory, in the hybrid HSE06 unless a key names another functional. The film is modelled by 6 periodic cells, with no surface, which were chosen from 32 for a low energy, a wide gap and few dangling bonds. First the learned potential PET-MAD-S 1.6 quenched 1 from the melt at about 60 K/ps, with springs to keep hot anions from pairing; learned NEP potentials quenched 5 from the melt at about 4 K/ps and a chosen density, with springs against gas molecules, and the learned PET-MAD-S 1.6 annealed those. r²SCAN then aged each by keeping whichever of over 100 local disturbances lowered it, and r²SCAN+rVV10 relaxed it to zero stress. Plain r²SCAN then relaxed its atoms once more. Each site is a random hollow of a cell. The film only relaxes about the defect, and isn't melted or annealed with it, so an impurity that was there during growth may be bonded otherwise. The search can move the defect by a bond or more, and to another place at each charge. Our plane-wave PAW DFT code relaxed each charge at fixed volume and spin, first in r²SCAN (500 eV) from distorted starts and from the neighbouring charges' structures, and then in HSE06 (450 eV) from the best of those, at the k-point (¼, ¼, ¼), with Γ too for the band edges. Spin–orbit coupling and zero-point motion are left out. Charged cells have Kumagai and Oba's correction, and vertical levels that of Gake et al., both in our own code, with the film's dielectric constants from perturbation theory in r²SCAN, at Γ in one to three of its cells.", "known_error": "In our tests, mostly on vacancies, H and main-group guests in oxides and nitrides, a site's thermodynamic level in HSE06 moved by 0.05 eV in VASP at the same structures (root mean square), by 0.2 in a cell four times as large, and by 0.2 with 60% more starts, which moved a mean of six sites by 0.1. Most hardly moved, and a few by 1 eV or more. Those starts moved HSE06's vertical levels by 0.4 eV, and formation energies in both HSE06 and r²SCAN by 0.2, apart from two sites in Si₃N₄. Where we compared them, HSE06's gaps of such cells lay from about 1.5 eV under measured ones (SiO₂ and AlN) to about 1 over (Nb₂O₅), so whether a level near an edge is in a real film's gap isn't settled.", "check_against_measurements": "We found no measured level of an identified defect in an amorphous nitride. In HSE06, eleven vertical levels in amorphous oxides were 0.9 eV from measured absorption, photoemission and detrapping energies (root mean square), which misses our bar of 0.6, though an absorption also has the attraction that these leave out. The error in a change was 1.2 eV, against 2.1 for predicting none. HSE06's thermodynamic levels in two silicate glasses failed against redox potentials in melts: under 80% of pairs were in order, and changes were worse than predicting none. A melt compensates each charge and these cells don't, and the errors follow the defect's charge, by about 1 eV for each unit.", "definitions": "A level is the Fermi level at which two relaxed charges are equal in energy, whatever barrier lies between them. A vertical level keeps the atoms of its first charge, and has no attraction between electron and hole. Each method's edges are its own highest filled and lowest empty levels of the same cell with nothing added. They can be tail states, and they and the film's own traps can lie on the miscoordinated atoms that a fast quench leaves. U is the level at which a charge gains an electron less that at which it loses one. It is given only at sites where every carrier is on or beside the defect, so its mean needn't be the difference of the mean levels. A carrier counts as spread if under about half of it lies in a sphere of 15 atoms' volume. So small a cell can't hold a shallow, hydrogen-like state. A state with no unpaired electron is spin-restricted. Each method has its own state of each charge, which is the lowest that it found, except that one with a spread carrier has to be 0.7 eV lower to count, and one with a carrier trapped elsewhere 0.5 eV. Charges that weren't tried can be lower, as the film itself can trap further carriers. A bond is any contact within 0.45 Å of the covalent radii's sum that no third atom bridges at over 80°. Formation energies have the Fermi level at the method's own valence edge, and exchange atoms with F₂ molecules. They leave out what the glass itself gained, where undoing the defect shows a gain. An atom's spin or share is that in its Voronoi cell.", "charges_tried": ["0", "−1"], "site": "2 of 6", "place_angstrom": [0.55, 0.37, 7.04], "the_host_cells_atoms_by_number_of_bonds_in_r2scan": {"N": {"3": 44}, "O": {"2": 21, "3": 1}, "Si": {"4": 43, "5": 1}}, "structure_before_relaxing_made_from_the_r2scan_host": {"lattice_angstrom": [[11.263, -0.016, 0.034], [-0.017, 10.903, 0.056], [0.034, 0.056, 10.665]], "positions_angstrom": {"N1": [6.02, 0.72, 3.54], "N2": [8.65, 7.94, 7.77], "N3": [4.71, 7.51, 4.01], "N4": [7.74, 3.04, 8.18], "N5": [6.32, 3.41, 5.76], "N6": [2.37, 7.29, 5.45], "N7": [6.5, 10.7, 0.97], "N8": [9.62, 5.68, 1.91], "N9": [10.69, 3.6, 8.2], "N10": [6.73, 6.62, 5.93], "N11": [1.25, 10.53, 1.09], "N12": [2.36, 8.03, 0.31], "N13": [1.79, 3.39, 8.07], "N14": [4.74, 6.95, 9.86], "N15": [2.64, 7.97, 8.29], "N16": [6.69, 5.69, 8.48], "N17": [4.61, 8.49, 6.54], "N18": [7.08, 6.24, 0.83], "N19": [3.99, 10.61, 2.2], "N20": [11.16, 1.14, 9.6], "N21": [6.16, 3.87, 10.51], "N22": [10.05, 3.63, 3.53], "N23": [0.13, 8.1, 6.72], "N24": [7.45, 0.67, 6.04], "N25": [9.88, 1.01, 4.5], "N26": [3.45, 3.3, 0.99], "N27": [0.91, 2.76, 0.24], "N28": [10.05, 10.53, 7.37], "N29": [9.3, 9.41, 5.38], "N30": [0.41, 9.38, 9.29], "N31": [7.08, 8.58, 10.02], "N32": [9.05, 10.04, 9.87], "N33": [0.37, 3.45, 5.36], "N34": [3.88, 5.75, 7.33], "N35": [4.93, 4.99, 4.56], "N36": [2.87, 6.47, 2.73], "N37": [0.07, 6.18, 4.13], "N38": [4.34, 9.75, 10.13], "N39": [4.14, 2.52, 3.79], "N40": [4.3, 4.11, 8.98], "N41": [4.5, 10.82, 5.25], "N42": [9.05, 2.83, 6.14], "N43": [6.81, 9.15, 4.66], "N44": [0.33, 7.7, 1.61], "O45": [0.87, 5.58, 6.73], "O46": [2.13, 9.99, 6.81], "O47": [8.67, 4.71, 10.08], "O48": [5.34, 8.25, 1.4], "O49": [2.15, 9.01, 3.32], "O50": [10.62, 1.09, 1.84], "O51": [9.45, 7.24, 10.31], "O52": [1.65, 5.37, 0.57], "O53": [4.24, 11.06, 7.78], "O54": [6.55, 0.19, 8.98], "O55": [9.15, 7.69, 3.39], "O56": [7.66, 3.94, 2.01], "O57": [3.64, 3.22, 6.32], "O58": [5.13, 4.85, 2.14], "O59": [8.9, 5.35, 7.1], "O60": [8.79, 10.11, 2.89], "O61": [8.21, 1.54, 2.19], "O62": [2.38, 0.68, 3.57], "O63": [4.5, 1.57, 9.88], "O64": [5.68, 2.27, 1.63], "O65": [7.86, 5.13, 4.17], "O66": [1.39, 3.97, 2.74], "Si67": [9.17, 3.78, 7.54], "Si68": [4.98, 9.83, 1.1], "Si69": [5.76, 7.96, 5.31], "Si70": [3.78, 10.08, 6.59], "Si71": [7.27, 4.25, 9.29], "Si72": [7.35, 10.28, 10.2], "Si73": [10.47, 6.95, 2.75], "Si74": [2.31, 10.43, 2.49], "Si75": [4.16, 0.69, 3.67], "Si76": [7.44, 2.35, 6.53], "Si77": [3.55, 8.22, 9.74], "Si78": [7.74, 6.49, 7.34], "Si79": [1.84, 6.79, 1.35], "Si80": [8.65, 8.37, 9.45], "Si81": [8.77, 5.95, 0.44], "Si82": [2.97, 7.76, 3.92], "Si83": [6.52, 4.7, 1.21], "Si84": [4.6, 3.12, 10.29], "Si85": [6.26, 10.78, 5.0], "Si86": [4.7, 3.4, 5.12], "Si87": [1.82, 3.86, 1.15], "Si88": [3.39, 7.29, 6.86], "Si89": [8.44, 8.99, 4.02], "Si90": [8.8, 4.58, 2.96], "Si91": [10.44, 10.63, 9.03], "Si92": [3.3, 4.08, 7.65], "Si93": [0.54, 2.77, 9.19], "Si94": [6.69, 1.04, 2.08], "Si95": [9.17, 0.13, 5.87], "Si96": [4.92, 0.19, 9.16], "Si97": [4.42, 5.98, 3.3], "Si98": [4.96, 5.7, 8.7], "Si99": [6.57, 5.06, 5.15], "Si100": [0.39, 1.11, 0.57], "Si101": [9.43, 0.71, 2.86], "Si102": [6.05, 7.44, 0.16], "Si103": [0.29, 4.42, 3.88], "Si104": [0.62, 4.0, 6.96], "Si105": [0.92, 8.96, 0.34], "Si106": [0.73, 6.83, 5.68], "Si107": [1.29, 8.92, 7.8], "Si108": [9.85, 8.82, 6.84], "Si109": [4.48, 3.11, 2.29], "Si110": [10.15, 2.64, 4.91], "F111": [0.55, 0.37, 7.04]}}, "gap_in_hse06_ev": 4.63, "gap_in_r2scan_ev": 3.67, "levels": [{"charges": "0/−1", "above_valence_edge_in_hse06_ev": 1.36, "below_conduction_edge_in_hse06_ev": 3.27, "above_valence_edge_in_r2scan_ev": 0.8, "notes_on_hse06": ["Here a carrier lies mainly on the film's atoms beyond the defect's first neighbours at charge 0, in a trap that the film has anyway or that the defect made."]}], "states_in_hse06": [{"charge": "0", "unpaired_electrons": 1, "carriers": "some trapped elsewhere in the film", "lowest_of_the_charges_tried_at_fermi_levels": "below 1.36 eV", "formation_energy_in_hse06_ev": -2.71, "formation_energy_in_r2scan_ev": -2.89, "bonds_of_the_added_F": "Si at 1.59 Å", "atoms_with_most_spin": [{"atom": "N30", "spin": 0.79, "from_the_added_atom_angstrom": 4.3, "bonds": "Si at 1.66, Si at 1.71 Å"}], "unpaired_electrons_tried_in_either_method": [1], "starts": {"HSE06": 2, "r²SCAN": 24}, "largest_force_ev_per_angstrom": 0.016, "relaxed_positions_of_atoms_that_moved_over_0.15_angstrom": {"N1": [6.18, 0.67, 3.52], "N6": [2.46, 7.15, 5.4], "N7": [6.43, 10.71, 0.81], "N8": [9.51, 5.85, 1.97], "N9": [10.7, 3.45, 8.17], "N11": [1.42, 10.58, 1.33], "N12": [2.17, 7.99, 0.33], "N13": [1.8, 3.23, 8.07], "N14": [4.59, 7.0, 9.83], "N15": [2.51, 8.13, 8.18], "N20": [11.29, 0.98, 9.65], "N23": [0.14, 7.83, 6.36], "N25": [9.71, 1.09, 4.43], "N28": [11.03, 9.51, 8.05], "N29": [9.41, 9.61, 5.71], "N30": [-0.43, 9.61, 10.79], "N31": [6.92, 8.59, 9.87], "N32": [8.77, 10.14, 9.41], "N33": [0.31, 3.28, 5.31], "N37": [0.16, 5.93, 4.1], "N38": [4.15, 9.78, 10.16], "N41": [4.66, 10.87, 5.31], "N42": [8.92, 3.01, 6.05], "N43": [6.96, 9.15, 4.83], "N44": [0.44, 7.62, 1.98], "O45": [1.03, 5.34, 6.65], "O46": [2.13, 9.87, 6.31], "O49": [2.33, 9.03, 3.38], "O51": [9.33, 7.42, 10.34], "O53": [3.83, 10.98, 7.8], "O54": [6.24, 0.16, 8.8], "O55": [9.39, 7.67, 3.87], "O60": [8.92, 10.01, 3.03], "O61": [8.26, 1.39, 1.97], "O62": [2.57, 0.68, 3.78], "O63": [4.35, 1.6, 9.83], "O66": [1.45, 3.77, 2.75], "Si72": [7.15, 10.31, 9.96], "Si73": [10.5, 6.87, 2.97], "Si74": [2.47, 10.5, 2.67], "Si75": [4.33, 0.72, 3.73], "Si77": [3.34, 8.26, 9.73], "Si80": [8.5, 8.41, 9.33], "Si81": [8.69, 6.09, 0.47], "Si89": [8.63, 9.02, 4.3], "Si91": [10.47, 10.43, 9.37], "Si95": [9.1, 0.35, 5.85], "Si96": [4.64, 0.19, 9.11], "Si103": [0.33, 4.22, 3.83], "Si104": [0.64, 3.79, 6.91], "Si105": [0.87, 8.95, 0.93], "Si106": [0.86, 6.55, 5.56], "Si107": [1.21, 8.9, 7.29], "Si108": [10.01, 8.61, 6.94], "Si110": [10.02, 2.69, 4.85], "F111": [-1.31, 0.85, 7.07]}}, {"charge": "−1", "unpaired_electrons": 0, "lowest_of_the_charges_tried_at_fermi_levels": "above 1.36 eV", "formation_energy_in_hse06_ev": -1.36, "formation_energy_in_r2scan_ev": -2.09, "correction_included_in_hse06_ev": 0.21, "bonds_of_the_added_F": "Si at 1.59 Å", "unpaired_electrons_tried_in_either_method": [0], "starts": {"HSE06": 1, "r²SCAN": 13}, "largest_force_ev_per_angstrom": 0.021, "relaxed_positions_of_atoms_that_moved_over_0.15_angstrom": {"N1": [6.23, 0.69, 3.56], "N6": [2.47, 7.13, 5.4], "N7": [6.44, 10.71, 0.83], "N8": [9.5, 5.85, 1.98], "N11": [1.53, 10.56, 1.43], "N12": [2.13, 7.98, 0.31], "N14": [4.58, 7.0, 9.85], "N15": [2.51, 8.12, 8.18], "N19": [4.16, 10.66, 2.33], "N20": [11.27, 1.02, 9.51], "N23": [0.15, 7.83, 6.34], "N25": [9.71, 1.09, 4.42], "N28": [11.03, 9.46, 8.07], "N29": [9.42, 9.61, 5.71], "N30": [-0.32, 9.9, 10.84], "N31": [6.92, 8.59, 9.88], "N32": [8.76, 10.14, 9.38], "N33": [0.31, 3.28, 5.31], "N37": [0.17, 5.93, 4.09], "N38": [4.14, 9.77, 10.19], "N39": [4.3, 2.52, 3.81], "N41": [4.71, 10.88, 5.37], "N42": [8.93, 3.01, 6.05], "N43": [6.97, 9.14, 4.84], "N44": [0.43, 7.65, 1.99], "O45": [1.03, 5.35, 6.64], "O46": [2.14, 9.86, 6.32], "O49": [2.36, 9.04, 3.46], "O51": [9.33, 7.41, 10.35], "O52": [1.57, 5.29, 0.7], "O53": [3.81, 10.96, 7.83], "O54": [6.23, 0.16, 8.82], "O55": [9.39, 7.66, 3.88], "O60": [8.91, 10.0, 3.04], "O61": [8.27, 1.39, 1.97], "O62": [2.64, 0.67, 3.87], "O63": [4.35, 1.6, 9.84], "O66": [1.46, 3.75, 2.76], "Si72": [7.15, 10.31, 9.97], "Si73": [10.51, 6.88, 2.96], "Si74": [2.52, 10.5, 2.75], "Si75": [4.38, 0.72, 3.78], "Si77": [3.32, 8.26, 9.75], "Si80": [8.51, 8.42, 9.34], "Si81": [8.69, 6.09, 0.47], "Si85": [6.4, 10.8, 5.07], "Si89": [8.63, 9.02, 4.31], "Si91": [10.48, 10.43, 9.37], "Si95": [9.13, 0.34, 5.85], "Si96": [4.63, 0.17, 9.14], "Si100": [0.37, 0.7, 0.55], "Si103": [0.33, 4.22, 3.83], "Si104": [0.64, 3.8, 6.92], "Si105": [0.85, 9.02, 0.94], "Si106": [0.87, 6.55, 5.55], "Si107": [1.21, 8.89, 7.29], "Si108": [10.01, 8.6, 6.95], "Si110": [10.02, 2.68, 4.85], "F111": [-1.24, 0.85, 7.03]}}]}